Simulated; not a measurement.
{"formula": "MnCrTeO6", "space_group": "C2/c", "property": "electric field gradients and quadrupole couplings", "method": {"name": "r²SCAN+U (U = 1.7 eV on Mn and 1 eV on Cr)", "program": "dft", "known_error": "In our tests on 74 crystals, none a known magnet or with a U, 83 quadrupole couplings lay typically 10% from the measured ones, but small ones can be far off, and in four salts with nearly degenerate d orbitals Fe's Mössbauer splittings were mostly 1.6 to 3 times too large."}, "notes": ["The gradients are for atoms at rest. Vzz is the tensor's principal value of largest size. A coupling is the size of eQVzz/h, for the isotope's tabulated quadrupole moment Q (Stone, IAEA, INDC(NDS)-0833, 2021). A site's number counts its element's sites in the structure's order.", "Spin–orbit coupling is left out, which can move the gradients at and beside Te. In our tests it moved some heavy elements' by next to nothing, and Bi's in Bi₂Se₃ by over half.", "The gradients are those of the magnetic state, whose order, uneven filling of the orbitals or slight distortion can give a site a gradient or an asymmetry that the structure's symmetry forbids. Where it makes a site's atoms differ, the largest is given. An NQR line leaves out the hyperfine field of that order, which would split it.", "The remaining notes are on the crystal's structure and ground state.", "In our tests on oxides, the gap in r²SCAN with a U missed measured ones by 0.5 eV on average, and was about as often too wide as too narrow.", "r²SCAN+U can choose the wrong magnetic order, or give one to a crystal that really has none.", "With a U, an order of the d orbitals can distort a crystal far more than it really does."], "caution": "Some of these results are doubtful; see the notes after them.", "values": {"sites": {"Mn": {"Vzz_1e21_V_per_m2": -4.19, "asymmetry": 0.51, "Vzz_axis": "towards a neighbouring O", "isotope": "55Mn", "quadrupole_coupling_size_MHz": 33.4, "highest_NQR_line_MHz": 9.58}, "Cr": {"Vzz_1e21_V_per_m2": 1.18, "asymmetry": 0.58, "isotope": "53Cr", "quadrupole_coupling_size_MHz": 4.28, "highest_NQR_line_MHz": 2.26}, "Te": {"Vzz_1e21_V_per_m2": -11.9, "asymmetry": 0.25}, "O1": {"Vzz_1e21_V_per_m2": -11.3, "asymmetry": 0.92, "isotope": "17O", "quadrupole_coupling_size_MHz": 7.01, "highest_NQR_line_MHz": 1.88}, "O2": {"Vzz_1e21_V_per_m2": -11.1, "asymmetry": 0.77, "isotope": "17O", "quadrupole_coupling_size_MHz": 6.86, "highest_NQR_line_MHz": 1.89}, "O3": {"Vzz_1e21_V_per_m2": 11.1, "asymmetry": 0.98, "isotope": "17O", "quadrupole_coupling_size_MHz": 6.86, "highest_NQR_line_MHz": 1.82}}}, "structure": {"cell": {"a": 4.97, "b": 8.792, "c": 8.843, "beta": 92.13}, "sites": [["Mn", "4a", 0, 0, 0], ["Cr", "4e", 0, 0.3464, 0.25], ["Te", "4e", 0, 0.679, 0.25], ["O", "8f", 0.1616, 0.4867, 0.8696], ["O", "8f", 0.1741, 0.1627, 0.8718], ["O", "8f", 0.1867, 0.1862, 0.3654]], "relaxed_in": "r²SCAN+U (U = 1.7 eV on Mn and 1 eV on Cr)", "starting_structure": "a calculated one from the Alexandria database"}, "ground_state": {"method": "r²SCAN+U", "program": "dft", "energy_above_hull_meV_per_atom": 78, "magnetic_order": "ferromagnetic", "kind_of_order_is_decided_in_this_method": false}, "notes_on_the_results": {"notes": ["By Löwdin's projections, Mn's d orbitals hold 4.95 electrons, and dxy + dx²−y² − (dxz + dyz)/2 − dz² is −0.34, with z along the axis of Vzz. These counts move charge from anions to cations, so they compare only between sites with like neighbours, and to about 0.03 electron. A positive imbalance makes Vzz more positive, but uneven p orbitals, which aren't counted, often outweigh it.", "Where the asymmetry is near 1, Vzz's sign and axis say little.", "The remaining notes are on the crystal's structure and ground state.", "The crystal's relaxation began in space group P-31c with 18 atoms in the primitive cell, and didn't keep that symmetry.", "The magnetic order is undecided, since the lowest states are too close to rank with confidence.", "The gap depends on the order: in r²SCAN+U and on the same k-points, another state, with opposed spins and no net moment, has a gap that is 0.14 eV wider.", "The electrons with a U may settle in several states, and this is the lowest that a search found in this cell."]}, "run_times": {"this_property": ["r²SCAN+U single point with electric field gradients (36 atoms, 300 k-points, spin-polarised): 2.6 min on 16 vCPUs (AMD EPYC).", "r²SCAN+U single point (36 atoms, 300 k-points, spin-polarised): 4.1 min on 16 vCPUs (AMD EPYC).", "Together these used 1.8 vCPU-hours."]}}